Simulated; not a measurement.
{"formula": "Rb2KReO4", "space_group": "I-4", "property": "spin–orbit splittings at the band edges", "method": {"name": "r²SCAN with spin–orbit coupling", "program": "dft", "known_error": "In our tests on 11 semiconductors with no atom heavier than tellurium, r²SCAN's split-off energies were typically 5% under the measured ones (in Carrier and Wei, arXiv:cond-mat/0403409), while its gaps are usually too narrow, and its spin splittings have had only one test against measurement (Sakano et al., arXiv:1205.3005)."}, "notes": ["The bands, and so the gap, were made self-consistent with spin–orbit coupling, with no atom moved.", "Coordinates of k are in the reciprocal axes of the conventional cell.", "The remaining notes are on the crystal's structure and ground state.", "The gap in r²SCAN is typically 20 to 30% too narrow, by our tests."], "values": {"r²SCAN_gap_without_the_coupling_eV": 2.3, "r²SCAN_gap_with_the_coupling_eV": 2.24, "valence_top_at": "zone-boundary point k = (0.5, 0.5, 0.5)", "conduction_bottom_at": "near k = (0.06, 0.02, 1)", "valence_spin_splitting_meV": 3, "conduction_spin_splitting_meV": 31, "conduction_spin_splitting_coefficient_α_eV_Å": 0.24}, "structure": {"cell": {"a": 6.422, "c": 7.787}, "sites": [["Rb", "2a", 0, 0, 0], ["Rb", "2c", 0, 0.5, 0.25], ["K", "2b", 0, 0, 0.5], ["Re", "2d", 0, 0.5, 0.75], ["O", "8g", 0.182, 0.2948, 0.6923]], "relaxed_in": "r²SCAN", "starting_structure": "a calculated one from the Alexandria database"}, "ground_state": {"method": "r²SCAN", "program": "dft", "energy_above_hull_meV_per_atom": 10, "magnetic_order": "none"}, "notes_on_the_results": {"notes": ["Without the coupling, the conduction edge at the zone-boundary point k = (0, 0, 1) has three levels within 412 meV. With it, the second pair of levels there lies 423 meV higher than the first, and the third 641 meV higher. The closest fit to one threefold level has a split-off energy of 385 meV. That doesn't count as a value, since levels so far apart may be unrelated, and fit by chance.", "Without the coupling, the valence edge isn't a threefold level that lies clear of the other bands, so it gets no split-off energy.", "Spins at the valence edge: the band's two branches lie 2.7 meV apart. The edge is a valley away from the k-points at which time reversal makes them meet, so it has no linear coefficient. Of such points the band comes nearest to the edge at the zone-boundary point k = (0.5, 0, 0.5), 41 meV lower, near which its branches part by 2αk, with α of 0.06 eV Å roughly along [3 1 2], under 0.05 roughly along [1 −3 0], and next to nothing at right angles to both.", "Spins at the conduction edge: the band's two branches lie 31 meV apart. The edge lies 0.064 Å⁻¹ from the zone-boundary point k = (0, 0, 1), where time reversal makes them meet, and 5.3 meV lower than the band there. Near that point they part by 2αk, with a linear coefficient α of 0.24 eV Å across [0 0 1] and next to nothing along it. The spins turn the opposite way to k as k goes round the point, in Dresselhaus's pattern. Their component along any one axis makes up at most 50% of their squared length, with each direction of k weighted by its splitting squared. Rashba's pattern makes up 0% of the spins' squared length, with the same weights."]}, "run_times": {"this_property": ["r²SCAN+SOC single point with band energies (8 atoms, 4×4×4 k-mesh, with a search for the band edges over many further k-points): 12 s on 16 vCPUs (Intel Xeon)."]}}